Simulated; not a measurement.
{"formula": "Hf2MoO6", "space_group": "P-1", "property": "Bader charges", "method": {"name": "r²SCAN+U (U = 2.7 eV on Mo), with Bader's analysis of the density", "program": "our DFT code", "known_error": "In our tests on over 100 crystals, our DFT code's and VASP's mean charges of an element differed by 0.01 e in the median, and by about 0.3 e at most, in perchlorates, where our DFT code's match a calculation with all the electrons."}, "notes": ["Sites are numbered by element in the order of the structure's list, and are given only where an element's atoms differ by 0.05 e or more.", "A Bader charge is not an oxidation state: in a salt it's usually smaller, and in an alloy it also counts how the atoms share the space.", "Our own script averages the atoms' charges, and gives any maximum of the density on a bond between two like atoms of a non-metal or metalloid to those atoms.", "The values leave out spin–orbit coupling.", "The remaining notes are on the crystal's structure and ground state.", "The gap in r²SCAN+U may be too narrow, but a U on Mo or W can also open a gap in a crystal that is really a metal.", "r²SCAN+U can choose the wrong magnetic order, or give one to a crystal that really has none."], "caution": "The crystal's structure or ground state is in some doubt; see the notes after the results.", "values": {"mean_charges_e": {"Hf": 2.72, "Mo": 2.39, "O": -1.3}, "charges_of_unlike_sites_e": {"O1": -1.3, "O2": -1.38, "O3": -1.23}, "mean_basin_volumes_Å3": {"Hf": 9.8, "Mo": 10.9, "O": 11.7}}, "structure": {"cell": {"a": 3.314, "b": 4.043, "c": 7.915, "alpha": 75.58, "beta": 78.78, "gamma": 89.8}, "sites": [["Hf", "2i", 0.3222, 0.328, 0.3442], ["Mo", "1a", 0, 0, 0], ["O", "2i", 0.1175, 0.7941, 0.7888], ["O", "2i", 0.266, 0.7556, 0.4641], ["O", "2i", 0.4236, 0.7302, 0.1182]], "relaxed_in": "r²SCAN+U (U = 2.7 eV on Mo)", "starting_structure": "a calculated one from the Alexandria database"}, "ground_state": {"method": "r²SCAN+U", "program": "our DFT code", "energy_above_hull_meV_per_atom": 76, "magnetic_order": "ferromagnetic", "kind_of_order_is_decided_in_this_method": false}, "notes_on_the_results": {"notes": ["The remaining notes are on the crystal's structure and ground state.", "The magnetic order is undecided, since the lowest states are too close to rank with confidence.", "The gap depends on the order: in r²SCAN+U and on the same k-points, another state, with opposed spins and no net moment, has a gap that is 0.16 eV wider.", "A U works against bonds between atoms of Mo or W, and favours moments in their place: in our tests with r²SCAN, it removed the pairs of MoO₂'s measured structure, and took the real La₂Mo₂O₇ from 9 to 67 meV per atom above the hull. Here such atoms have moments and lie near enough to bond, so those moments, the structure and any gap may be false, and the crystal may seem more stable than it is."]}, "run_times": {"this_property": ["Our DFT code, r²SCAN+U single point with Bader charges (9 atoms, 384 k-points, spin-polarised): 30 s on 16 vCPUs (AMD EPYC)."]}}